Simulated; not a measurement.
{"formula": "Ba3GeO5", "space_group": "P-43m", "property": "orbital make-up of the electronic states", "method": {"name": "r²SCAN, with Löwdin's projections of the states", "program": "our DFT code", "known_error": "In our tests on 61 crystals, our DFT code and VASP agreed within 0.05 eV on a centre and 1 point on a share nine times in ten, but another choice of orbitals often changes a share by 10 to 60% of itself, and typically moves a centre by 0.1 eV, or by 0.3 for an early metal's d and 0.7 for a metal's p."}, "notes": ["Our DFT code projects the states on free atoms' orbitals, made orthogonal by Löwdin's method, and our own script averages over energy, so counts and shares are approximate.", "A shell's centre is the mean energy of the middle 80% of its filled states, over all its element's atoms, and its marks are the means around their 10% and 90% points. Its count includes its share of the bonds, so a formally empty shell has one too.", "What a shell has below the lowest energy that is counted, as in the 2s bands of N, O and F, is left out, so its count can be short.", "Energies are from the valence-band top, and states are counted down to −12 eV, or −17 for Ba 5p and Ge 4s. A shell may have gaps between its marks, so its centre is a mean and needn't be a level. Weight in a distant band can pull a mark far out, and the centre too.", "The shares of the highest filled and the lowest empty state are means over any states that are degenerate with them. Those within 0.3 eV can differ, since a flatter band nearby can outweigh that state.", "The empty d shell of Ba is projected on for the shares, and not for the counts.", "The d shell of Ba is wide enough to take in part of the neighbours' states, so its weight in the filled states can be too high.", "These states are calculated without spin–orbit coupling, which would split Ba 5p.", "The remaining notes are on the crystal's structure and ground state.", "The gap in r²SCAN is typically 20 to 30% too narrow, by our tests."], "caution": "Some of these results are doubtful; see the notes after them.", "values": {"filled_shells": {"Ba 5p": {"electrons_per_atom": 5.9, "centre_eV": -11.51, "lower_mark_eV": -11.9, "upper_mark_eV": -10.7}, "Ge 4s": {"electrons_per_atom": 0.5, "centre_eV": -6.94, "lower_mark_eV": -8.2, "upper_mark_eV": -6.9}, "Ge 4p": {"electrons_per_atom": 1.0, "centre_eV": -4.23, "lower_mark_eV": -4.8, "upper_mark_eV": -3.8}, "O 2p": {"electrons_per_atom": 5.3, "centre_eV": -2.3, "lower_mark_eV": -5.0, "upper_mark_eV": -0.6}}, "shares_within_0.3_eV_of_the_valence_band_top_percent": {"O 2p": 88, "Ba 5d": 5, "the rest": 6}, "shares_within_0.3_eV_of_the_conduction_band_bottom_percent": {"Ba 5d": 11, "O 2p": 5, "Ge 4s": 1, "the rest": 83}, "shares_of_the_highest_filled_state_percent": {"O 2p": 93, "the rest": 6}, "shares_of_the_lowest_empty_state_percent": {"Ba 5d": 10, "O 2p": 3, "Ge 4s": 1, "the rest": 86}}, "structure": {"cell": {"a": 5.57}, "sites": [["Ba", "3c", 0, 0.5, 0.5], ["Ge", "1a", 0, 0, 0], ["O", "1b", 0.5, 0.5, 0.5], ["O", "4e", 0.1828, 0.1828, 0.1828]], "relaxed_in": "r²SCAN", "starting_structure": "a calculated one from the Open Quantum Materials Database"}, "ground_state": {"method": "r²SCAN", "program": "our DFT code", "energy_above_hull_meV_per_atom": 73, "magnetic_order": "none"}, "notes_on_the_results": {"notes": ["The highest energy at which Ba 5p holds most of the states is −11.07 eV, and the next band begins 3.95 eV above that.", "The rest of the states lies in shells that aren't named, such as most elements' outer s, or in no orbital, as between the atoms. At the conduction-band bottom it is so large that the named shells are a poor description. Most metals' empty p shells aren't projected on, so their neighbours' counts and shares take in part of that weight.", "The remaining notes are on the crystal's structure and ground state.", "The crystal lies 73 meV per atom above another structure of this formula, one from the Materials Project in space group P4/ncc."]}, "run_times": {"this_property": ["Our DFT code, r²SCAN single point with density of states, 2 runs (9 atoms, 5×5×5 k-mesh, 10×10×10 k-mesh for the density of states): 10 to 12 s each on 16 vCPUs (AMD EPYC).", "Of these, the runs added for the analysis of the shells (methods run: r²SCAN) used 3.2 vCPU-minutes.", "Of these, the runs added for the analysis of the band edges (methods run: r²SCAN) used 2.7 vCPU-minutes.", "A calculation may also rest on runs that weren't added for it."]}}